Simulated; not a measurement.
{"formula": "CaSbTe2", "space_group": "P4/mmm", "property": "electric field gradients and quadrupole couplings", "method": {"name": "r²SCAN+rVV10", "program": "dft", "known_error": "In our tests on 74 crystals, 83 quadrupole couplings of various elements lay typically 10% from the measured ones, and within 25% four times in five, though small ones can be far off."}, "notes": ["Spin–orbit coupling is left out, which can move the gradients at and beside Sb and Te. In our tests it moved some heavy elements' by next to nothing, and Bi's in Bi₂Se₃ by over half."], "caution": "Some of these results are doubtful; see the notes after them.", "structure": {"cell": {"a": 4.462, "c": 6.36}, "sites": [["Ca", "1a", 0, 0, 0], ["Sb", "1d", 0.5, 0.5, 0.5], ["Te", "1b", 0, 0, 0.5], ["Te", "1c", 0.5, 0.5, 0]], "relaxed_in": "r²SCAN+rVV10", "starting_structure": "a calculated one from the Alexandria database"}, "values": {"sites": null}, "ground_state": {"method": "r²SCAN+rVV10", "program": "dft", "energy_above_hull_meV_per_atom": 105, "magnetic_order": "none"}, "notes_on_the_results": {"notes": ["The gradients are for atoms at rest. Vzz is the tensor's principal value of largest size, in 10²¹ V/m², and η its asymmetry. C_Q is the size of eQVzz/h, for ¹²¹Sb, which has spin 5/2 and Q = −543 mb (Stone, IAEA, INDC(NDS)-0833, 2021). A site's number counts its element's sites in the structure's order. None is given as a value, since a gradient at Sb didn't settle.", "The gradient at Sb didn't settle, since its Vzz of about +2.35 changes by 1.17 on a coarser mesh of k-points.", "Vzz at other sites: Ca +0.38, Te1 −42.4, Te2 +40.4.", "At another element's site that isn't called unsure, a coarser mesh of k-points may change the gradient by up to a quarter, or by 0.04 × 10²¹ V/m² where it is small."]}, "run_times": {"this_property": ["r²SCAN+rVV10 single point with electric field gradients, 2 runs (4 atoms): 6 s (2,916 k-points) and 14 s (7,776 k-points) on 16 vCPUs."]}}